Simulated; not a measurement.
{"formula": "Ba2Zn2Bi2O", "space_group": "P6_3/mmc", "property": "pair of antisites", "of": {"defect": "Bi and Zn on each other's sites", "charge": 0}, "method": {"name": "r²SCAN+rVV10 supercell, relaxed in a fixed cell", "program": "dft", "known_error": "It wasn't checked against measurement; in our tests larger cells changed it by up to 0.52 eV, and may change it by more where the two atoms aren't neighbours or leave their sites."}, "notes": ["Two nearby atoms of unlike elements, from among Ba, Bi and Zn, were exchanged in a supercell of 56 atoms that repeats every 9.3 Å, and all atoms were relaxed in the fixed cell.", "Only the neutral defect was calculated, though in a crystal with a gap a charged one may cost less.", "An element's sites are numbered in the order in which the structure lists them.", "The values leave out spin–orbit coupling.", "The remaining notes are on the crystal's structure and ground state.", "Without spin–orbit coupling, the gap in r²SCAN+rVV10 of a compound of Pb, Bi or Po can be far wider than the real one, as it is in PbTe and Bi₂Te₃."], "values": {"energy_to_exchange_two_nearby_atoms_eV": 2.51}, "structure": {"cell": {"a": 4.666, "c": 20.284}, "sites": [["Ba", "2a", 0, 0, 0], ["Ba", "2b", 0, 0, 0.25], ["Zn", "4f", "1/3", "2/3", 0.1515], ["Bi", "4f", "1/3", "2/3", 0.6126], ["O", "2c", "1/3", "2/3", 0.25]], "relaxed_in": "r²SCAN+rVV10", "starting_structure": "a guess, made by putting other elements into another crystal's structure, and relaxing or resizing it with learned potentials"}, "ground_state": {"method": "r²SCAN+rVV10", "program": "dft", "energy_above_hull_meV_per_atom": 0, "magnetic_order": "none"}, "notes_on_the_results": {"notes": ["The cheapest pair that stays exchanged is Bi–Zn (2.81 Å), whose exchange takes 2.51 eV.", "The mean distance to the atoms that were nearest to each site goes from 2.81 to 2.54 Å with Zn on Bi's site (2 Zn and 1 Bi) and from 2.00 to 3.22 Å with Bi on Zn's site (1 O). The distances that shorten by 0.4 Å or more, to under 3.6 Å, are 2 Ba–Bi from 4.09 to 3.49 Å. One Bi atom moves by 1.0 Å.", "The crystal's gap in r²SCAN+rVV10 is 0.10 eV, and the swap leaves no level deep in it, and no free electrons or holes.", "A learned potential (PET-OMat) gave DFT its first guesses, and found no other low minimum by pushing the atoms around this pair, leaving aside any in which it goes back. Also relaxed: Ba2–Zn (5.75 Å) from a pushed guess, 2.70 eV higher. Ba2–Zn (3.35 Å) doesn't count, since on relaxing one of the two atoms goes back to its own site. But the exchange of Ba2–Zn (3.35 Å) then leaves another defect, with an atom of Zn 3.2 Å from the nearest Zn site. That takes only about 2.1 eV, on the relaxation's k-points and with no further check, so the crystal may disorder more easily than its swap suggests. Ba2–Zn (5.75 Å), which is much dearer, fails a check, so its own energy is unsure. Of the 31 atoms over 5.1 Å away, it moves 1 by more than the 0.5 Å that is allowed. The largest such move is Bi's 0.56 Å, so the supercell may be too small for it, or the crystal unstable. Further pairs were relaxed only with that potential, which puts Ba1–Zn (4.09 Å), Ba1–Bi (3.53 Å) and Ba2–Bi (3.88 Å) higher, though it can misrank them."]}, "run_times": {"this_property": ["The learned potential PET-OMat, relaxations of a supercell with an antisite pair, 2 runs (56 atoms): 43 s (1 defect position) and 46 s (5 defect positions) on 16 vCPUs (AMD EPYC).", "r²SCAN+rVV10 relaxation in a fixed cell, 5 runs (56 atoms, 18 k-points): from 74 s (7 steps) to 2.6 min (10 steps) on 16 vCPUs (AMD EPYC), summing to 9.2 min.", "r²SCAN+rVV10 single point, 3 runs: from 14 s (14 atoms, 588 k-points) to 8.0 min (56 atoms, 147 k-points) on 16 vCPUs (AMD EPYC), summing to 12 min.", "r²SCAN+rVV10 single point (14 atoms, 72 k-points): 13 s on 4 vCPUs (AMD EPYC).", "Together these used 6.1 vCPU-hours.", "Its runs, timed or not, include those on the perfect crystal."]}}